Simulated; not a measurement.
{"formula": "BN", "space_group": "P6_3/mmc", "property": "point defect", "of": {"defect": "Al on B's site"}, "method": {"name": "r²SCAN+rVV10 supercell at one k-point, searched from several starting structures in PBEsol, corrected for its size, and set against HSE06's band edges, with the energies of the states that are stable or nearly so from a larger supercell of 200 atoms", "program": "VASP 6.6.1, with our DFT code for the band edges and the permittivity, and pydefect 0.10.1 for the correction", "known_error": "This sort of defect wasn't checked systematically, but donors' levels deeper than 0.1 eV were 0.4 eV from measured ones on average, and anion vacancies' 0.6 eV, and localised holes were up to 0.8 eV too deep; formation energies were 0.5 eV off for Schottky and Frenkel pairs, nearly all in halides, and a like calculation of neutral oxygen vacancies was 0.8 eV off; those tests had no larger supercell."}, "notes": ["Charges from +2 to −2 were calculated, in a supercell of 96 atoms whose images lie 9.9 Å apart. There, at one mean-value k-point, away from Γ, VASP relaxed twelve defect structures with PBEsol, and then, with r²SCAN+rVV10, the best at each charge that the defect held. A relaxation stops, often at its first step in the second functional, once it is predicted to gain under 4 meV more in the first or 8 meV in the second, and that gain is counted. One that runs out of steps may have up to 50 meV left. The size correction (after Kumagai and Oba) uses a static permittivity of 3.2 to 6.3 by axis.", "N₂ is taken as no richer than at 1000 K and 1 bar, and all else is at 0 K.", "The remaining notes are on the crystal's structure and ground state.", "The gap in r²SCAN+rVV10 is typically 20 to 30% too narrow, by our tests."], "caution": "Some of these results are doubtful; see the notes after them.", "values": {"host_band_gap_eV": 5.52, "stable_charges": [1, 0, -1, -2], "further_charges_may_be_stable": true, "transition_levels": [{"charges": "+1/0", "above_valence_band_eV": 0.59, "below_conduction_band_eV": 4.93, "kind": "hole localised at the defect"}, {"charges": "0/-1", "above_valence_band_eV": 5.05, "below_conduction_band_eV": 0.47}, {"charges": "-1/-2", "above_valence_band_eV": 5.05, "below_conduction_band_eV": 0.46}], "formation_energy_with_fermi_level_at_valence_band_top_eV": {"+1": 2.36, "0": 2.95, "-1": 8.0, "-2": 13.05}, "formation_energy_with_fermi_level_in_mid_gap_eV": 2.95, "growth_for_these_energies": {"favours_the_defect": "most", "chemical_potentials_from_elements_at_0_K_eV": {"Al": -0.54, "B": 0.0}, "in_equilibrium_with": ["solid AlN from the Materials Project"]}, "unpaired_electrons": {"+1": 1, "0": 0, "-1": 1, "-2": 0}}, "structure": {"cell": {"a": 2.501, "c": 6.526}, "sites": [["B", "2c", "1/3", "2/3", 0.25], ["N", "2d", "1/3", "2/3", 0.75]], "relaxed_in": "r²SCAN+rVV10", "starting_structure": "a measured one from the Crystallography Open Database"}, "ground_state": {"method": "r²SCAN+rVV10", "program": "our DFT code", "energy_above_hull_meV_per_atom": 0, "magnetic_order": "none"}, "notes_on_the_results": {"notes": ["Aligned by the mean electrostatic potential, HSE06's valence-band top lies 0.54 eV below r²SCAN+rVV10's, and its conduction-band bottom 0.23 eV above r²SCAN+rVV10's, whose gap is 4.76 eV with the supercell's settings. Unless it is said below, a deep level stays put while those edges move, so its depth changes by that edge's shift.", "With r²SCAN+rVV10, VASP also relaxed the states that are stable or nearly so in a larger supercell, of 200 atoms whose images lie 12.5 Å apart, and corrected them likewise. That changed their energies by −0.07 eV at +1 with the hole trapped, +0.02 eV at 0, +0.02 eV at −1 and −0.09 eV at −2. Left free in that cell, the defect and its images dragged whole layers along, by 0.3 Å at a charge of −1 and 0.3 Å at a charge of −2, as one defect in a large crystal couldn't. So those changes are from a second relaxation, with the mean position of each layer's distant atoms held in its plane, which ended 0.06 and 0.12 eV higher. In a large crystal the layers' shear near the defect might regain part of that. In the first supercell the layers slid too, at a charge of −1 and −2, so the change there includes undoing that, and any structure that is described for such a charge has that slide. The results include those changes, while the structures, the relaxation that follows a capture and the energy of any state that wasn't run there are the first cell's. Counting from the valence-band top, the first cell alone gave (+1/0) at 0.51 eV; (0/−1) at 5.04 eV; (−1/−2) at 5.17 eV. A still larger cell might move (−1/−2) by up to as much again, either way.", "At the level (+1/0) the hole is localised on a single N (one with 1 Al and 2 B neighbours). Its energy is taken from the orbital that it empties, in the distorted cell with that orbital filled, since r²SCAN would spread it out, and moves with the valence-band top from r²SCAN to HSE06.", "At a charge of 0, it has 4 N at 1.74 to 2.06 Å, where B had 3 N at 1.44 Å, and lies 1.0 Å off the site. At a charge of −1, with one unpaired electron and 51% of the atoms' spin on one B and one Al, it has 3 N at 1.77 Å, where B had 3 N at 1.44 Å, and lies 1.0 Å off the site. At a charge of −2, it has 3 N at 1.81 Å and 1 B at 2.13 Å, where B had 3 N at 1.44 Å, and lies 1.0 Å off the site. At a charge of +1 the defect has the localised hole. 49% of its orbital is on one N, with 8% on another N nearby. The first N's 2 bonds to B, of 1.41 Å, lengthen by 0.04 Å, and its bond to Al, of 1.74 Å, lengthens by 0.08 Å.", "The following capture's numbers are only for information, and aren't settled, since the carrier is loosely trapped, and in GaN such a one's emission came out 0.8 eV too low. At a charge of +1 the defect can capture an electron from the conduction-band bottom, which frees 4.93 eV. The atoms then move, by 1.3 amu^½ Å in mass-weighted distance, and give 0.53 eV to phonons, so the emission peaks at 4.40 eV. Of that relaxation, 0.13 eV is the correction for the cell's size, mostly for the ions' polarisation beyond it. The motion and its forces are only those within the cell. By the forces that set off that motion, the phonons' mean energy is 119 meV, and so the Huang–Rhys factor is 4.4. That makes the band 0.59 eV wide at half its height in the cold, and 0.60 eV at 300 K. The two states' parabolas cross 9.2 eV up, which is the classical barrier to capture without light. Any error in HSE06's gap passes into these energies.", "At a charge of −2 at least one starting structure didn't settle, or rearranged the whole cell, and is left out.", "In GaN, two holes that spread as far over their neighbours as this one still came out about 0.2 eV too deep in the larger supercell. The charge −1 is stable by only 0.01 eV, which is within this method's error, so it may not be stable at all. An electron that might trap itself beside it wasn't sought. This Al has its usual valence at a charge of 0, so at −2 the last electrons may be trapped on the host's atoms beside it. Only the nearest neighbours are listed, so longer bonds may be left out. HSE06 often makes so wide a gap too narrow, by a few tenths of an eV or, in the widest, by over 2 eV, so levels may lie further from one edge or both than is given, and one just inside the true gap may be missed. The edges' error also passes into the formation energies of charged states, and of those with a shallow or localised carrier."]}, "run_times": {"this_property": ["Our DFT code, r²SCAN single point, 2 runs (4 atoms): 3 s (324 k-points) and 7 s (1,350 k-points) on 4 vCPUs.", "Our DFT code, r²SCAN single point with band energies, 4 runs (4 atoms): from 2 s (720 k-points, bands at 4 k-points) to 4 s (324 k-points, bands at 140 k-points) on 4 vCPUs, summing to 12 s.", "Our DFT code, HSE06 single point with band energies (4 atoms, 192 k-points, bands at 6 k-points): 12 s on 16 vCPUs (AMD EPYC).", "Our DFT code, r²SCAN DFPT Γ-point phonons, permittivity and Born charges with their ground state (4 atoms, 324 k-points, 324-point k-mesh for the density and further k-points of its own for the field's response): 8 s on 4 vCPUs (Intel Xeon 6975P-C).", "pydefect, finite-size charge corrections, 22 runs: 2 to 5 s each on 4 vCPUs, summing to 58 s.", "Its runs, timed or not, include those on the perfect crystal, and any on an element, but not those behind its hull of competing phases."]}}